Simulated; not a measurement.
{"formula": "C11H15BF2", "space_group": "P-1", "property": "effective masses", "method": {"name": "r²SCAN+rVV10 without spin–orbit coupling or phonons, as the bare bands' conductivity masses, averaged over each edge's carriers at 300 K", "program": "The DFT code and BoltzTraP2 26.3.1", "known_error": "We have no test on crystals of molecules or on bands as narrow as its electrons', whose masses depend strongly on the functional, and whose real carriers often hop as small polarons."}, "notes": ["A carrier's mass is the harmonic mean over directions.", "The distance to the next band is the least at one k-point, among the states within 0.1 eV of the edge.", "Values are capped at 50 mₑ. A heavier mass is only rough, and the interpolation's noise can make it far too light.", "Coordinates of k are in the reciprocal axes of the conventional cell.", "The remaining notes are on the crystal's structure and ground state.", "In a crystal of molecules, the gap in r²SCAN+rVV10 was typically 35 to 45% narrower than by G₀W₀ in our tests."], "caution": "The crystal's structure or ground state is in some doubt; see the notes after the results.", "values": {"electron_mass_mₑ": 3.7, "electron_masses_by_direction_mₑ": {"at 11° from [11−1]": 1.9, "at 32° from [1−10]": 5.0, "at 4° from [111]": 11}, "electron_density_of_states_mass_mₑ": 4.8, "effective_density_of_conduction_states_at_300_K_per_cm3": 2.6e+20, "conduction_bottom_at": "zone-boundary point k = (0.5, 0, 0)", "distance_to_the_next_conduction_band_eV": 0.09, "hole_mass_mₑ": 1.6, "hole_masses_by_direction_mₑ": {"at 21° from a": 0.84, "at 3° from [1−11]": 1.6, "at 15° from [1−1−1]": "over 50"}, "hole_density_of_states_mass_mₑ": 3.0, "effective_density_of_valence_states_at_300_K_per_cm3": 1.3e+20, "valence_top_at": "Γ", "distance_to_the_next_valence_band_eV": 0.29}, "structure": {"cell": {"a": 5.672, "b": 8.977, "c": 10.57, "alpha": 67.92, "beta": 85.69, "gamma": 71.64}, "sites": [["C", "2i", 0.0739, 0.3942, 0.2219], ["C", "2i", 0.0764, 0.8954, 0.7133], ["C", "2i", 0.1003, 0.1365, 0.1873], ["C", "2i", 0.1117, 0.6331, 0.6846], ["C", "2i", 0.1684, 0.5422, 0.192], ["C", "2i", 0.1654, 0.0466, 0.6802], ["C", "2i", 0.1756, 0.2812, 0.1551], ["C", "2i", 0.1819, 0.7802, 0.6493], ["C", "2i", 0.2421, 0.5049, 0.6224], ["C", "2i", 0.3685, 0.3166, 0.0522], ["C", "2i", 0.3705, 0.814, 0.5432], ["H", "2i", 0.0896, 0.1175, 0.7456], ["H", "2i", 0.0844, 0.6464, 0.0967], ["H", "2i", 0.1163, 0.1334, 0.5739], ["H", "2i", 0.1321, 0.5922, 0.2731], ["H", "2i", 0.2271, 0.38, 0.6826], ["H", "2i", 0.1682, 0.5418, 0.5183], ["H", "2i", 0.305, 0.4469, 0.9788], ["H", "2i", 0.3343, 0.9492, 0.4875], ["H", "2i", 0.369, 0.5063, 0.1805], ["H", "2i", 0.3683, 0.0076, 0.6924], ["H", "2i", 0.4396, 0.4922, 0.6153], ["H", "2i", 0.3687, 0.7581, 0.468], ["H", "2i", 0.4134, 0.2343, -0.0056], ["H", "2i", 0.4401, 0.2367, 0.4107], ["H", "2i", 0.458, 0.6987, 0.8983], ["B", "2i", 0.2201, 0.007, 0.1187], ["F", "2i", 0.227, 0.0476, 0.9835], ["F", "2i", 0.328, 0.8437, 0.1909]], "relaxed_in": "r²SCAN+rVV10", "starting_structure": "a measured one from the Crystallography Open Database"}, "ground_state": {"method": "r²SCAN+rVV10", "program": "dft", "energy_above_hull_meV_per_atom": 67, "magnetic_order": "none"}, "notes_on_the_results": {"notes": ["Holes, whose edge lies at Γ: 0.84 mₑ at 21° from a, 1.55 at 3° from [1−11] and 240 at 15° from [1−1−1], with a harmonic mean of 1.63. Their density-of-states mass, with all bands and valleys, is 2.98 mₑ. At the edge's own wavevector, the next band lies 0.54 eV lower. Among the states within 0.1 eV of the edge, that vertical distance falls to about 0.29 eV.", "The remaining notes are on the crystal's structure and ground state.", "Its volume ends 8% smaller and its cell's a ends 6% shorter than in the measured structure from which it began. The calculation leaves out thermal and zero-point expansion."]}, "run_times": {"this_property": ["r²SCAN+rVV10 single point with band energies, 5 runs (58 atoms, 24 k-points): from 19 s (bands at 71 k-points) to 32 s (bands at 320 k-points) on 16 vCPUs (AMD EPYC), summing to 2.1 min.", "BoltzTraP2, band interpolation and Boltzmann transport (58 atoms, 4 bands, 587 irreducible k-points): 5 s on 4 vCPUs (AMD EPYC).", "Together these used 34 vCPU-minutes."]}}